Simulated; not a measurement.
{"series": "exchange with a surface group, as the face changes (reaction: Si₃H₈(g) + H* → Si₂H₅* + SiH₄(g); crystal: Si; cover of the other sites: H)", "what_changes": "the face", "about": "These values are gathered from the members' own records, and the series may have further members that aren't given here. A pair of members is compared in the methods that have both. The methods disagree on it if two put it in opposite orders, each by more than any stated margin, and it's otherwise too close to tell if one is within that margin. Signs are counted likewise. A percentage is null where the mean size is within the margin. Agreement between methods doesn't show that they're right.", "quantities": [{"quantity": "the barrier from the lowest earlier minimum on the surface to the saddle, in eV", "methods_and_checks": ["Plane-wave PAW DFT on slabs in the DFT code, with no zero-point terms. A learned potential proposed the structures, r²SCAN+rVV10 converged them, and any other method is a single point on those. This sort of step hasn't been checked against measurements. Where 17 of our saddles' energies from the gas were set against experiments, mostly for small molecules on silicon and metals, r²SCAN+rVV10 was off by 0.38 eV on average (70% of their mean size), and too low in 16. On the same structures the error was 0.30 eV (55%) in rev-vdW-DF2, 0.28 eV (51%) in RPBE. RPBE has no dispersion term, so can put a state that dispersion binds, as it does a large adsorbed molecule, far too high. The methods' agreement is therefore also counted without it. A value “on a cluster” is a hybrid's on the slab, corrected to the named method on a cluster that is cut from it, and so isn't independent of that hybrid's."], "members": [{"member": "(001)-2×1 with rebonded SB steps, at a surface Si atom that is rebonded to a step", "r²SCAN+rVV10": 1.81, "CCSD(T) on a cluster": 1.87, "HSE06-D3(BJ)": 1.75, "rev-vdW-DF2": 1.67, "RPBE": 1.81, "ωB97M-V": 1.75}, {"member": "(001)-2×1 with unrebonded SB steps, at a surface Si atom at a step's edge", "r²SCAN+rVV10": 1.67, "CCSD(T) on a cluster": 1.75, "HSE06-D3(BJ)": 1.59, "rev-vdW-DF2": 1.53, "RPBE": 1.69, "ωB97M-V": 1.61}, {"member": "(001)-2×1, at a surface Si atom", "r²SCAN+rVV10": 1.69, "CCSD(T) on a cluster": 1.77, "HSE06-D3(BJ)": 1.6, "rev-vdW-DF2": 1.55, "RPBE": 1.71, "ωB97M-V": 1.65}, {"member": "(110), at a surface Si atom", "r²SCAN+rVV10": 1.79, "CCSD(T) on a cluster": 1.84, "HSE06-D3(BJ)": 1.73, "rev-vdW-DF2": 1.65, "RPBE": 1.74, "ωB97M-V": 1.73}], "agreement": {"margin": 0.03, "all methods but CCSD(T) on a cluster and RPBE": {"on_each_member's_sign": {"agree": 4, "disagree": 0}, "on_each_pair's_order": {"agree": 4, "disagree": 0, "too_close_to_tell": 2}}, "all methods": {"on_each_member's_sign": {"agree": 4, "disagree": 0}, "on_each_pair's_order": {"agree": 3, "disagree": 0, "too_close_to_tell": 3}}, "HSE06-D3(BJ) against r²SCAN+rVV10": {"on_each_member's_sign": {"agree": 4, "disagree": 0}, "on_each_pair's_order": {"agree": 4, "disagree": 0, "too_close_to_tell": 2}, "mean_difference": -0.0725, "mean_absolute_difference_as_percent_of_the_mean_size": 4.2, "mean_absolute_difference_in_changes_between_members_as_percent_of_their_mean_size": 21.2}, "rev-vdW-DF2 against r²SCAN+rVV10": {"on_each_member's_sign": {"agree": 4, "disagree": 0}, "on_each_pair's_order": {"agree": 4, "disagree": 0, "too_close_to_tell": 2}, "mean_difference": -0.14, "mean_absolute_difference_as_percent_of_the_mean_size": 8.0, "mean_absolute_difference_in_changes_between_members_as_percent_of_their_mean_size": 0.0}, "ωB97M-V against r²SCAN+rVV10": {"on_each_member's_sign": {"agree": 4, "disagree": 0}, "on_each_pair's_order": {"agree": 4, "disagree": 0, "too_close_to_tell": 2}, "mean_difference": -0.055, "mean_absolute_difference_as_percent_of_the_mean_size": 3.2, "mean_absolute_difference_in_changes_between_members_as_percent_of_their_mean_size": 11.5}, "CCSD(T) on a cluster against r²SCAN+rVV10": {"on_each_member's_sign": {"agree": 4, "disagree": 0}, "on_each_pair's_order": {"agree": 4, "disagree": 0, "too_close_to_tell": 2}, "mean_difference": 0.0675, "mean_absolute_difference_as_percent_of_the_mean_size": 3.9, "mean_absolute_difference_in_changes_between_members_as_percent_of_their_mean_size": 21.2}, "RPBE against r²SCAN+rVV10": {"on_each_member's_sign": {"agree": 4, "disagree": 0}, "on_each_pair's_order": {"agree": 3, "disagree": 0, "too_close_to_tell": 3}, "mean_difference": -0.0025, "mean_absolute_difference_as_percent_of_the_mean_size": 1.3, "mean_absolute_difference_in_changes_between_members_as_percent_of_their_mean_size": 44.2}}}, {"quantity": "the largest rise on the whole way from the reactants to the products, any desorption included, in eV", "methods_and_checks": ["Plane-wave PAW DFT on slabs in the DFT code, with no zero-point terms. A learned potential proposed the structures, r²SCAN+rVV10 converged them, and any other method is a single point on those. This sort of step hasn't been checked against measurements. Where 17 of our saddles' energies from the gas were set against experiments, mostly for small molecules on silicon and metals, r²SCAN+rVV10 was off by 0.38 eV on average (70% of their mean size), and too low in 16. On the same structures the error was 0.30 eV (55%) in rev-vdW-DF2, 0.28 eV (51%) in RPBE. RPBE has no dispersion term, so can put a state that dispersion binds, as it does a large adsorbed molecule, far too high. The methods' agreement is therefore also counted without it. A value “on a cluster” is a hybrid's on the slab, corrected to the named method on a cluster that is cut from it, and so isn't independent of that hybrid's."], "members": [{"member": "(001)-2×1 with rebonded SB steps, at a surface Si atom that is rebonded to a step", "r²SCAN+rVV10": 1.81, "CCSD(T) on a cluster": 1.87, "HSE06-D3(BJ)": 1.75, "rev-vdW-DF2": 1.67, "RPBE": 2.08, "ωB97M-V": 1.75}, {"member": "(001)-2×1 with unrebonded SB steps, at a surface Si atom at a step's edge", "r²SCAN+rVV10": 1.67, "CCSD(T) on a cluster": 1.75, "HSE06-D3(BJ)": 1.59, "rev-vdW-DF2": 1.53, "RPBE": 1.98, "ωB97M-V": 1.61}, {"member": "(001)-2×1, at a surface Si atom", "r²SCAN+rVV10": 1.69, "CCSD(T) on a cluster": 1.77, "HSE06-D3(BJ)": 1.6, "rev-vdW-DF2": 1.55, "RPBE": 2.14, "ωB97M-V": 1.65}, {"member": "(110), at a surface Si atom", "r²SCAN+rVV10": 1.79, "CCSD(T) on a cluster": 1.84, "HSE06-D3(BJ)": 1.73, "rev-vdW-DF2": 1.65, "RPBE": 1.95, "ωB97M-V": 1.73}], "agreement": {"margin": 0.03, "all methods but CCSD(T) on a cluster and RPBE": {"on_each_member's_sign": {"agree": 4, "disagree": 0}, "on_each_pair's_order": {"agree": 4, "disagree": 0, "too_close_to_tell": 2}}, "all methods": {"on_each_member's_sign": {"agree": 4, "disagree": 0}, "on_each_pair's_order": {"agree": 1, "disagree": 2, "too_close_to_tell": 3}}, "HSE06-D3(BJ) against r²SCAN+rVV10": {"on_each_member's_sign": {"agree": 4, "disagree": 0}, "on_each_pair's_order": {"agree": 4, "disagree": 0, "too_close_to_tell": 2}, "mean_difference": -0.0725, "mean_absolute_difference_as_percent_of_the_mean_size": 4.2, "mean_absolute_difference_in_changes_between_members_as_percent_of_their_mean_size": 21.2}, "rev-vdW-DF2 against r²SCAN+rVV10": {"on_each_member's_sign": {"agree": 4, "disagree": 0}, "on_each_pair's_order": {"agree": 4, "disagree": 0, "too_close_to_tell": 2}, "mean_difference": -0.14, "mean_absolute_difference_as_percent_of_the_mean_size": 8.0, "mean_absolute_difference_in_changes_between_members_as_percent_of_their_mean_size": 0.0}, "ωB97M-V against r²SCAN+rVV10": {"on_each_member's_sign": {"agree": 4, "disagree": 0}, "on_each_pair's_order": {"agree": 4, "disagree": 0, "too_close_to_tell": 2}, "mean_difference": -0.055, "mean_absolute_difference_as_percent_of_the_mean_size": 3.2, "mean_absolute_difference_in_changes_between_members_as_percent_of_their_mean_size": 11.5}, "CCSD(T) on a cluster against r²SCAN+rVV10": {"on_each_member's_sign": {"agree": 4, "disagree": 0}, "on_each_pair's_order": {"agree": 4, "disagree": 0, "too_close_to_tell": 2}, "mean_difference": 0.0675, "mean_absolute_difference_as_percent_of_the_mean_size": 3.9, "mean_absolute_difference_in_changes_between_members_as_percent_of_their_mean_size": 21.2}, "RPBE against r²SCAN+rVV10": {"on_each_member's_sign": {"agree": 4, "disagree": 0}, "on_each_pair's_order": {"agree": 1, "disagree": 2, "too_close_to_tell": 3}, "mean_difference": 0.298, "mean_absolute_difference_as_percent_of_the_mean_size": 17.1, "mean_absolute_difference_in_changes_between_members_as_percent_of_their_mean_size": 175.0}}}, {"quantity": "the saddle's energy from the gas, in eV", "methods_and_checks": ["Plane-wave PAW DFT on slabs in the DFT code, with no zero-point terms. A learned potential proposed the structures, r²SCAN+rVV10 converged them, and any other method is a single point on those. This sort of step hasn't been checked against measurements. Where 17 of our saddles' energies from the gas were set against experiments, mostly for small molecules on silicon and metals, r²SCAN+rVV10 was off by 0.38 eV on average (70% of their mean size), and too low in 16. On the same structures the error was 0.30 eV (55%) in rev-vdW-DF2, 0.28 eV (51%) in RPBE. RPBE has no dispersion term, so can put a state that dispersion binds, as it does a large adsorbed molecule, far too high. The methods' agreement is therefore also counted without it. A value “on a cluster” is a hybrid's on the slab, corrected to the named method on a cluster that is cut from it, and so isn't independent of that hybrid's."], "members": [{"member": "(001)-2×1 with rebonded SB steps, at a surface Si atom that is rebonded to a step", "r²SCAN+rVV10": 1.38, "CCSD(T) on a cluster": 1.3, "HSE06-D3(BJ)": 1.12, "rev-vdW-DF2": 1.21, "RPBE": 2.08, "ωB97M-V": 1.16}, {"member": "(001)-2×1 with unrebonded SB steps, at a surface Si atom at a step's edge", "r²SCAN+rVV10": 1.31, "CCSD(T) on a cluster": 1.26, "HSE06-D3(BJ)": 1.02, "rev-vdW-DF2": 1.13, "RPBE": 1.98, "ωB97M-V": 1.12}, {"member": "(001)-2×1, at a surface Si atom", "r²SCAN+rVV10": 1.27, "CCSD(T) on a cluster": 1.18, "HSE06-D3(BJ)": 0.94, "rev-vdW-DF2": 1.1, "RPBE": 2.14, "ωB97M-V": 1.05}, {"member": "(110), at a surface Si atom", "r²SCAN+rVV10": 1.48, "CCSD(T) on a cluster": 1.44, "HSE06-D3(BJ)": 1.25, "rev-vdW-DF2": 1.3, "RPBE": 1.95, "ωB97M-V": 1.31}], "agreement": {"margin": 0.03, "all methods but CCSD(T) on a cluster and RPBE": {"on_each_member's_sign": {"agree": 4, "disagree": 0}, "on_each_pair's_order": {"agree": 5, "disagree": 0, "too_close_to_tell": 1}}, "all methods": {"on_each_member's_sign": {"agree": 4, "disagree": 0}, "on_each_pair's_order": {"agree": 1, "disagree": 4, "too_close_to_tell": 1}}, "HSE06-D3(BJ) against r²SCAN+rVV10": {"on_each_member's_sign": {"agree": 4, "disagree": 0}, "on_each_pair's_order": {"agree": 6, "disagree": 0}, "mean_difference": -0.277, "mean_absolute_difference_as_percent_of_the_mean_size": 20.4, "mean_absolute_difference_in_changes_between_members_as_percent_of_their_mean_size": 47.1}, "rev-vdW-DF2 against r²SCAN+rVV10": {"on_each_member's_sign": {"agree": 4, "disagree": 0}, "on_each_pair's_order": {"agree": 5, "disagree": 0, "too_close_to_tell": 1}, "mean_difference": -0.175, "mean_absolute_difference_as_percent_of_the_mean_size": 12.9, "mean_absolute_difference_in_changes_between_members_as_percent_of_their_mean_size": 5.7}, "ωB97M-V against r²SCAN+rVV10": {"on_each_member's_sign": {"agree": 4, "disagree": 0}, "on_each_pair's_order": {"agree": 6, "disagree": 0}, "mean_difference": -0.2, "mean_absolute_difference_as_percent_of_the_mean_size": 14.7, "mean_absolute_difference_in_changes_between_members_as_percent_of_their_mean_size": 25.7}, "CCSD(T) on a cluster against r²SCAN+rVV10": {"on_each_member's_sign": {"agree": 4, "disagree": 0}, "on_each_pair's_order": {"agree": 6, "disagree": 0}, "mean_difference": -0.065, "mean_absolute_difference_as_percent_of_the_mean_size": 4.8, "mean_absolute_difference_in_changes_between_members_as_percent_of_their_mean_size": 25.7}, "RPBE against r²SCAN+rVV10": {"on_each_member's_sign": {"agree": 4, "disagree": 0}, "on_each_pair's_order": {"agree": 1, "disagree": 4, "too_close_to_tell": 1}, "mean_difference": 0.677, "mean_absolute_difference_as_percent_of_the_mean_size": 49.8, "mean_absolute_difference_in_changes_between_members_as_percent_of_their_mean_size": 175.7}}}, {"quantity": "the adsorption energy, in eV", "methods_and_checks": ["Plane-wave PAW DFT on slabs in the DFT code, with no zero-point terms. A learned potential proposed the structures, r²SCAN+rVV10 converged them, and any other method is a single point on those. This sort of step hasn't been checked against measurements. Where 17 of our saddles' energies from the gas were set against experiments, mostly for small molecules on silicon and metals, r²SCAN+rVV10 was off by 0.38 eV on average (70% of their mean size), and too low in 16. On the same structures the error was 0.30 eV (55%) in rev-vdW-DF2, 0.28 eV (51%) in RPBE. RPBE has no dispersion term, so can put a state that dispersion binds, as it does a large adsorbed molecule, far too high. The methods' agreement is therefore also counted without it. A value “on a cluster” is a hybrid's on the slab, corrected to the named method on a cluster that is cut from it, and so isn't independent of that hybrid's."], "members": [{"member": "(001)-2×1 with rebonded SB steps, at a surface Si atom that is rebonded to a step", "r²SCAN+rVV10": -0.43, "CCSD(T) on a cluster": -0.57, "HSE06-D3(BJ)": -0.63, "rev-vdW-DF2": -0.46, "RPBE": 0.27, "ωB97M-V": -0.59}, {"member": "(001)-2×1 with unrebonded SB steps, at a surface Si atom at a step's edge", "r²SCAN+rVV10": -0.36, "CCSD(T) on a cluster": -0.49, "HSE06-D3(BJ)": -0.56, "rev-vdW-DF2": -0.4, "RPBE": 0.29, "ωB97M-V": -0.49}, {"member": "(001)-2×1, at a surface Si atom", "r²SCAN+rVV10": -0.42, "CCSD(T) on a cluster": -0.59, "HSE06-D3(BJ)": -0.66, "rev-vdW-DF2": -0.45, "RPBE": 0.43, "ωB97M-V": -0.61}, {"member": "(110), at a surface Si atom", "r²SCAN+rVV10": -0.31, "CCSD(T) on a cluster": -0.41, "HSE06-D3(BJ)": -0.49, "rev-vdW-DF2": -0.35, "RPBE": 0.21, "ωB97M-V": -0.42}], "agreement": {"margin": 0.03, "all methods but CCSD(T) on a cluster and RPBE": {"on_each_member's_sign": {"agree": 4, "disagree": 0}, "on_each_pair's_order": {"agree": 5, "disagree": 0, "too_close_to_tell": 1}}, "all methods": {"on_each_member's_sign": {"agree": 0, "disagree": 4}, "on_each_pair's_order": {"agree": 0, "disagree": 4, "too_close_to_tell": 2}}, "HSE06-D3(BJ) against r²SCAN+rVV10": {"on_each_member's_sign": {"agree": 4, "disagree": 0}, "on_each_pair's_order": {"agree": 5, "disagree": 0, "too_close_to_tell": 1}, "mean_difference": -0.205, "mean_absolute_difference_as_percent_of_the_mean_size": 53.9, "mean_absolute_difference_in_changes_between_members_as_percent_of_their_mean_size": 42.9}, "rev-vdW-DF2 against r²SCAN+rVV10": {"on_each_member's_sign": {"agree": 4, "disagree": 0}, "on_each_pair's_order": {"agree": 5, "disagree": 0, "too_close_to_tell": 1}, "mean_difference": -0.035, "mean_absolute_difference_as_percent_of_the_mean_size": 9.2, "mean_absolute_difference_in_changes_between_members_as_percent_of_their_mean_size": 9.5}, "ωB97M-V against r²SCAN+rVV10": {"on_each_member's_sign": {"agree": 4, "disagree": 0}, "on_each_pair's_order": {"agree": 5, "disagree": 0, "too_close_to_tell": 1}, "mean_difference": -0.147, "mean_absolute_difference_as_percent_of_the_mean_size": 38.8, "mean_absolute_difference_in_changes_between_members_as_percent_of_their_mean_size": 64.3}, "CCSD(T) on a cluster against r²SCAN+rVV10": {"on_each_member's_sign": {"agree": 4, "disagree": 0}, "on_each_pair's_order": {"agree": 5, "disagree": 0, "too_close_to_tell": 1}, "mean_difference": -0.135, "mean_absolute_difference_as_percent_of_the_mean_size": 35.5, "mean_absolute_difference_in_changes_between_members_as_percent_of_their_mean_size": 52.4}, "RPBE against r²SCAN+rVV10": {"on_each_member's_sign": {"agree": 0, "disagree": 4}, "on_each_pair's_order": {"agree": 0, "disagree": 4, "too_close_to_tell": 2}, "mean_difference": 0.68, "mean_absolute_difference_as_percent_of_the_mean_size": 178.9, "mean_absolute_difference_in_changes_between_members_as_percent_of_their_mean_size": 247.6}}}, {"quantity": "the reaction energy, in eV", "methods_and_checks": ["Plane-wave PAW DFT on slabs in the DFT code, with no zero-point terms. A learned potential proposed the structures, r²SCAN+rVV10 converged them, and any other method is a single point on those. This sort of step hasn't been checked against measurements. Where 17 of our saddles' energies from the gas were set against experiments, mostly for small molecules on silicon and metals, r²SCAN+rVV10 was off by 0.38 eV on average (70% of their mean size), and too low in 16. On the same structures the error was 0.30 eV (55%) in rev-vdW-DF2, 0.28 eV (51%) in RPBE. RPBE has no dispersion term, so can put a state that dispersion binds, as it does a large adsorbed molecule, far too high. The methods' agreement is therefore also counted without it. A value “on a cluster” is a hybrid's on the slab, corrected to the named method on a cluster that is cut from it, and so isn't independent of that hybrid's."], "members": [{"member": "(001)-2×1 with rebonded SB steps, at a surface Si atom that is rebonded to a step", "r²SCAN+rVV10": -0.39, "CCSD(T) on a cluster": -0.49, "HSE06-D3(BJ)": -0.54, "rev-vdW-DF2": -0.43, "RPBE": 0.0, "ωB97M-V": -0.48}, {"member": "(001)-2×1 with unrebonded SB steps, at a surface Si atom at a step's edge", "r²SCAN+rVV10": -0.26, "HSE06-D3(BJ)": -0.45, "rev-vdW-DF2": -0.29, "RPBE": 0.3, "ωB97M-V": -0.37}, {"member": "(001)-2×1, at a surface Si atom", "r²SCAN+rVV10": -0.36, "CCSD(T) on a cluster": -0.48, "HSE06-D3(BJ)": -0.54, "rev-vdW-DF2": -0.4, "RPBE": 0.1, "ωB97M-V": -0.46}, {"member": "(110), at a surface Si atom", "r²SCAN+rVV10": -0.29, "HSE06-D3(BJ)": -0.44, "rev-vdW-DF2": -0.32, "RPBE": 0.13, "ωB97M-V": -0.38}], "agreement": {"margin": 0.03, "all methods but CCSD(T) on a cluster and RPBE": {"on_each_member's_sign": {"agree": 4, "disagree": 0}, "on_each_pair's_order": {"agree": 4, "disagree": 0, "too_close_to_tell": 2}}, "all methods": {"on_each_member's_sign": {"agree": 0, "disagree": 3, "too_close_to_tell": 1}, "on_each_pair's_order": {"agree": 3, "disagree": 0, "too_close_to_tell": 3}}, "HSE06-D3(BJ) against r²SCAN+rVV10": {"on_each_member's_sign": {"agree": 4, "disagree": 0}, "on_each_pair's_order": {"agree": 4, "disagree": 0, "too_close_to_tell": 2}, "mean_difference": -0.168, "mean_absolute_difference_as_percent_of_the_mean_size": 51.5, "mean_absolute_difference_in_changes_between_members_as_percent_of_their_mean_size": 32.6}, "rev-vdW-DF2 against r²SCAN+rVV10": {"on_each_member's_sign": {"agree": 4, "disagree": 0}, "on_each_pair's_order": {"agree": 4, "disagree": 0, "too_close_to_tell": 2}, "mean_difference": -0.035, "mean_absolute_difference_as_percent_of_the_mean_size": 10.8, "mean_absolute_difference_in_changes_between_members_as_percent_of_their_mean_size": 8.7}, "ωB97M-V against r²SCAN+rVV10": {"on_each_member's_sign": {"agree": 4, "disagree": 0}, "on_each_pair's_order": {"agree": 4, "disagree": 0, "too_close_to_tell": 2}, "mean_difference": -0.0975, "mean_absolute_difference_as_percent_of_the_mean_size": 30.0, "mean_absolute_difference_in_changes_between_members_as_percent_of_their_mean_size": 15.2}, "RPBE against r²SCAN+rVV10": {"on_each_member's_sign": {"agree": 0, "disagree": 3, "too_close_to_tell": 1}, "on_each_pair's_order": {"agree": 3, "disagree": 0, "too_close_to_tell": 3}, "mean_difference": 0.458, "mean_absolute_difference_as_percent_of_the_mean_size": 140.8, "mean_absolute_difference_in_changes_between_members_as_percent_of_their_mean_size": 119.6}, "CCSD(T) on a cluster against r²SCAN+rVV10": {"on_each_member's_sign": {"agree": 2, "disagree": 0}, "on_each_pair's_order": {"agree": 0, "disagree": 0, "too_close_to_tell": 1}, "mean_difference": -0.11, "mean_absolute_difference_as_percent_of_the_mean_size": 29.3, "mean_absolute_difference_in_changes_between_members_as_percent_of_their_mean_size": 66.7}}}]}